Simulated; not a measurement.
{"material": "amorphous SiO₂/largely crystalline HfO₂ with an oxide layer of 75% Ge and 25% In", "family": "dipole layers between amorphous silica and largely crystalline hafnia", "design": {"dopant": "In", "codopant": "Ge", "share": 75}, "added_cations_1e14_per_cm2": {"Ge": 5.44, "In": 1.81}, "method": "Learned potentials made this structure. NEP89 quenched the two films, and PET-MAD relaxed them, and then, with every mass set to 25 u, melted the middle of the stack at 5000 K, held it at 3200 K for 4.5 ps, cooled it to 1400 K in 9 ps and then to 100 K, and relaxed it. r²SCAN at 500 eV (PAW, Γ point, dipole correction) then relaxed it for up to 12 steps, towards 0.12 eV/Å. Atoms tagged 0 stayed where the potentials put them, and those tagged 2 moved as one body. The undoped stacks' and crystalline oxides' values were calculated beforehand in the DFT code, with the same PAW files. A threshold shift is the vacuum step of a blank, which is the same stack with a layer of HfO₂, less this stack's.", "check_against_measurements": "This method missed its check: for six elements, differences between mean shifts were 0.32 V off, where 0.25 was allowed and predicting no change gives 0.44. That supports a large change's direction, and not its size. The other quantities are unchecked. No measured shift was compared for Ge. No measured shift was compared for In.", "limits": "There is no silicon channel, gate metal or fixed charge, and the layer was put at the interface by hand. The potentials have no explicit long-range electrostatics. PET-MAD's energies favour large dipoles more than r²SCAN's do, so it probably exaggerates differences between layers. The slab's free faces can set its gap. The melt's height is fixed by an assumed volume for each oxide, which the added thickness mostly repeats.", "note": "This is one small glass. Its step scatters from glass to glass by 0.6 to 1.2 V, depending on the layer, so only the mean of many is a prediction. A state's shares are as the DFT code divides it among the atoms, and another division would give other shares.", "zero_of_the_shifts": "The blank only adds HfO₂ to HfO₂, which should shift nothing, yet its vacuum step lies 0.26 ± 0.05 V from that of the stack with no layer, for an unknown cause. So the zero of these shifts is unsure by about that much, and those from the blank were mostly more negative than the measured ones. This layer's mean shift is negative from the blank and positive from the stack with no layer, so the calculation doesn't show which way it moves a threshold.", "threshold_shift_of_all_cells_V": {"mean": -0.107, "standard_error": 0.071, "cells": 124, "mean_from_the_stack_with_no_layer": 0.168}, "r2SCAN": {"vacuum_step_hafnia_less_silica_eV": -1.156, "slab_gap_eV": 3.269, "highest_filled_state_shares": {"O": 0.94, "Si": 0.04, "Hf": 0.0, "In": 0.02, "Ge": 0.0}, "lowest_empty_state_shares": {"O": 0.58, "Si": 0.06, "Hf": 0.02, "In": 0.2, "Ge": 0.15}, "threshold_shift_V": -0.111, "largest_force_left_eV_per_angstrom": 0.105, "dopants": {"Ge": {"effective_coordination_number": 4.1, "oxygen_bond_angstrom": 1.774, "share_of_its_oxygens_on_Si": 0.37, "share_of_its_oxygens_on_Hf": 0.37}, "In": {"effective_coordination_number": 4.29, "oxygen_bond_angstrom": 2.094, "share_of_its_oxygens_on_Si": 0.89, "share_of_its_oxygens_on_Hf": 0.0}}, "Si_O_Si_bridges": 42, "oxygens_on_one_Si": 12, "O_O_bonds": 0}, "structure_from_the_learned_potentials": {"cell_angstrom": [10.5, 10.5, 29.0], "elements": "O O Si O O O O O O Si Si O Si Si Si O O O Si O O O Si O O O Si Si O O Si O O O Si O Si O O Si O O O O O Si O Si O Si Si O O Si Si Si O O O O O Si O O O O Si Si O O O O Hf O O Hf Hf O O Hf O O O Hf O O O O O O O O O Hf O O O Hf Hf O O Hf O Hf O O Hf O Hf O Hf O O O Hf O Hf Hf O O O O O Hf Hf O Hf Hf Hf Hf O O O O O O Hf O O O O Hf O O O O In O O Ge Ge O O O Ge O O O O In O Ge O O Ge Ge O", "tags": "01111011100000101111101111100001011011100010001001100011011011101101010121122121111122211211222211222111122221212111122222112112111111221122222211111111111111111111111", "positions_angstrom": [[4.499, 5.243, 7.977], [2.0, 2.71, 9.658], [4.288, 5.888, 13.684], [0.329, 5.051, 18.35], [8.686, 5.536, 11.172], [5.368, 9.921, 7.806], [7.462, 3.941, 12.995], [7.341, 10.127, 11.1], [4.321, 3.981, 10.349], [0.792, 3.009, 8.627], [7.914, 2.068, 6.353], [8.447, 5.785, 8.486], [2.76, 0.124, 5.612], [0.438, 2.083, 5.842], [7.844, 6.11, 9.941], [2.792, 8.955, 5.199], [9.556, 5.382, 13.629], [7.724, 7.698, 10.192], [8.866, 4.53, 12.435], [6.358, 5.412, 10.0], [9.587, 9.014, 11.602], [0.823, 3.657, 5.458], [2.421, 9.509, 10.793], [5.616, 0.912, 9.802], [7.359, 8.145, 12.824], [7.498, 2.841, 10.354], [2.669, 3.665, 10.774], [3.788, 9.513, 8.0], [1.086, 4.467, 7.908], [6.609, 2.054, 5.348], [2.963, 7.455, 6.03], [2.004, 7.919, 11.033], [4.731, 3.863, 5.722], [5.462, 1.265, 12.247], [4.82, 5.362, 9.533], [4.02, 1.155, 5.194], [2.728, 6.516, 11.086], [6.445, 2.113, 14.532], [2.966, 10.279, 12.068], [8.201, 5.135, 7.029], [9.337, 1.757, 5.6], [6.716, 5.608, 6.46], [9.705, 3.265, 11.882], [8.079, 3.522, 7.057], [2.84, 0.066, 7.232], [6.01, 0.874, 8.222], [3.162, 6.151, 12.594], [5.057, 2.26, 5.88], [9.622, 5.495, 6.259], [9.056, 2.535, 10.549], [5.794, 0.042, 11.163], [3.342, 8.028, 7.507], [1.396, 0.926, 5.152], [5.08, 5.308, 6.447], [10.345, 10.453, 11.367], [2.041, 4.887, 15.235], [7.493, 1.018, 7.543], [9.402, 0.981, 10.564], [1.968, 5.143, 10.629], [1.676, 6.366, 6.047], [4.065, 6.619, 10.162], [5.833, 8.578, 13.212], [9.862, 3.176, 9.306], [4.261, 6.503, 5.649], [3.503, 9.576, 9.582], [0.276, 0.553, 12.78], [0.707, 5.04, 6.396], [8.034, 8.703, 11.435], [0.707, 1.94, 7.424], [2.811, 2.995, 12.182], [5.08, 1.998, 7.493], [9.076, 7.529, 19.696], [9.074, 4.747, 22.309], [5.528, 10.291, 20.227], [7.103, 7.822, 18.095], [3.822, 2.16, 23.414], [7.322, 2.161, 23.416], [5.148, 4.51, 13.403], [5.571, 6.11, 23.789], [2.246, 9.023, 18.584], [2.033, 10.25, 20.18], [5.76, 9.808, 14.288], [7.118, 10.323, 18.265], [8.691, 9.028, 18.302], [0.318, 8.884, 22.033], [9.075, 3.305, 23.838], [3.822, 8.883, 22.03], [3.856, 10.313, 18.256], [7.177, 5.308, 15.227], [3.826, 6.161, 21.831], [5.405, 3.774, 16.31], [3.848, 7.827, 18.151], [7.316, 8.882, 22.031], [9.067, 9.996, 22.316], [7.32, 6.163, 21.831], [9.068, 0.861, 23.788], [2.103, 5.068, 20.232], [0.296, 6.434, 19.746], [5.57, 9.999, 22.319], [7.327, 3.633, 22.022], [2.071, 3.302, 23.832], [0.339, 1.162, 19.65], [5.595, 5.044, 20.112], [5.562, 3.764, 18.273], [1.12, 9.002, 15.549], [0.323, 6.164, 21.829], [5.575, 4.749, 22.307], [5.571, 0.864, 23.795], [0.319, 7.406, 23.419], [9.178, 10.252, 19.927], [3.821, 7.407, 23.419], [1.976, 2.294, 19.96], [9.066, 8.551, 23.843], [5.554, 7.585, 20.059], [9.021, 3.834, 18.478], [2.04, 7.559, 19.951], [7.274, 6.386, 19.687], [0.321, 2.16, 23.413], [2.07, 6.107, 23.785], [3.825, 3.631, 22.021], [2.07, 0.861, 23.786], [0.318, 0.912, 21.829], [7.379, 5.08, 18.183], [7.323, 1.261, 19.678], [7.317, 7.407, 23.42], [0.497, 7.856, 17.916], [2.178, 3.837, 18.614], [2.07, 9.994, 22.314], [5.493, 9.022, 18.642], [3.853, 6.411, 19.738], [0.9, 0.022, 17.924], [5.607, 2.306, 19.892], [3.784, 2.597, 18.255], [3.614, 1.319, 14.575], [3.828, 0.912, 21.832], [2.07, 8.55, 23.842], [3.858, 1.227, 19.722], [9.177, 2.323, 19.901], [7.318, 0.913, 21.832], [0.323, 3.632, 22.019], [5.568, 8.554, 23.848], [2.074, 4.746, 22.307], [9.071, 6.109, 23.787], [5.573, 3.307, 23.834], [9.2, 6.996, 16.002], [5.195, 9.142, 11.799], [2.098, 1.324, 13.156], [1.998, 3.928, 16.572], [5.128, 7.258, 13.827], [0.292, 10.412, 16.248], [5.2, 0.974, 14.067], [1.033, 10.168, 10.297], [1.158, 3.765, 14.422], [9.211, 9.808, 16.522], [0.49, 3.009, 16.02], [9.453, 3.998, 16.185], [1.162, 6.213, 15.444], [0.245, 2.543, 17.841], [7.391, 2.595, 18.139], [5.997, 3.284, 11.64], [0.621, 1.368, 15.362], [8.884, 5.444, 15.231], [3.796, 5.082, 18.277], [9.03, 5.034, 20.19], [6.237, 3.865, 14.792], [0.361, 7.528, 16.177], [3.514, 5.452, 15.022]]}, "structure_after_r2SCAN": {"cell_angstrom": [10.5, 10.5, 29.0], "elements": "O O Si O O O O O O Si Si O Si Si Si O O O Si O O O Si O O O Si Si O O Si O O O Si O Si O O Si O O O O O Si O Si O Si Si O O Si Si Si O O O O O Si O O O O Si Si O O O O Hf O O Hf Hf O O Hf O O O Hf O O O O O O O O O Hf O O O Hf Hf O O Hf O Hf O O Hf O Hf O Hf O O O Hf O Hf Hf O O O O O Hf Hf O Hf Hf Hf Hf O O O O O O Hf O O O O Hf O O O O In O O Ge Ge O O O Ge O O O O In O Ge O O Ge Ge O", "tags": "01111011100000101111101111100001011011100010001001100011011011101101010121122121111122211211222211222111122221212111122222112112111111221122222211111111111111111111111", "positions_angstrom": [[4.499, 5.243, 7.977], [2.025, 2.759, 9.654], [4.319, 5.997, 13.772], [0.341, 5.37, 18.6], [8.718, 5.63, 11.192], [5.368, 9.921, 7.806], [7.487, 4.112, 13.041], [7.408, 10.169, 11.087], [4.344, 4.026, 10.393], [0.792, 3.009, 8.627], [7.914, 2.068, 6.353], [8.447, 5.785, 8.486], [2.76, 0.124, 5.612], [0.438, 2.083, 5.842], [7.873, 6.16, 9.942], [2.792, 8.955, 5.199], [9.568, 5.548, 13.7], [7.788, 7.756, 10.165], [8.899, 4.674, 12.499], [6.376, 5.471, 10.011], [9.627, 9.052, 11.683], [0.823, 3.657, 5.458], [2.461, 9.549, 10.823], [5.646, 0.936, 9.808], [7.4, 8.169, 12.808], [7.548, 2.886, 10.459], [2.681, 3.701, 10.796], [3.788, 9.513, 8.0], [1.086, 4.467, 7.908], [6.609, 2.054, 5.348], [2.963, 7.455, 6.03], [2.061, 7.967, 11.106], [4.731, 3.863, 5.722], [5.584, 1.354, 12.292], [4.836, 5.387, 9.536], [4.02, 1.155, 5.194], [2.776, 6.554, 11.122], [6.478, 2.257, 14.651], [3.059, 10.348, 12.056], [8.201, 5.135, 7.029], [9.337, 1.757, 5.6], [6.716, 5.608, 6.46], [9.762, 3.415, 11.96], [8.079, 3.522, 7.057], [2.84, 0.066, 7.232], [6.01, 0.874, 8.222], [3.252, 6.182, 12.614], [5.057, 2.26, 5.88], [9.622, 5.495, 6.259], [9.11, 2.613, 10.67], [5.876, 0.125, 11.192], [3.342, 8.028, 7.507], [1.396, 0.926, 5.152], [5.08, 5.308, 6.447], [10.403, 10.485, 11.526], [2.06, 5.173, 15.458], [7.493, 1.018, 7.543], [9.461, 1.071, 10.816], [1.997, 5.19, 10.673], [1.676, 6.366, 6.047], [4.078, 6.653, 10.151], [5.904, 8.658, 13.233], [9.886, 3.149, 9.357], [4.261, 6.503, 5.649], [3.485, 9.584, 9.572], [0.387, 0.499, 12.964], [0.707, 5.04, 6.396], [8.085, 8.74, 11.433], [0.707, 1.94, 7.424], [2.795, 3.036, 12.212], [5.08, 1.998, 7.493], [9.092, 7.902, 19.964], [9.076, 5.138, 22.56], [5.523, 10.671, 20.479], [7.124, 8.185, 18.367], [3.825, 2.552, 23.666], [7.325, 2.552, 23.668], [5.15, 4.586, 13.572], [5.574, 6.501, 24.041], [2.231, 9.37, 18.821], [2.028, 10.622, 20.413], [5.906, 9.906, 14.294], [7.127, 10.686, 18.534], [8.703, 9.397, 18.583], [0.321, 9.275, 22.284], [9.077, 3.696, 24.09], [3.824, 9.274, 22.282], [3.843, 10.661, 18.514], [7.2, 5.424, 15.329], [3.828, 6.552, 22.082], [5.421, 3.947, 16.517], [3.851, 8.181, 18.42], [7.319, 9.273, 22.283], [9.069, 10.387, 22.568], [7.322, 6.554, 22.082], [9.07, 1.252, 24.04], [2.121, 5.441, 20.467], [0.294, 6.781, 19.984], [5.572, 10.391, 22.571], [7.329, 4.024, 22.274], [2.074, 3.694, 24.084], [0.334, 1.529, 19.891], [5.598, 5.416, 20.36], [5.575, 4.091, 18.498], [1.098, 9.299, 15.8], [0.325, 6.555, 22.081], [5.577, 5.14, 22.559], [5.573, 1.256, 24.047], [0.321, 7.798, 23.671], [9.165, 10.64, 20.205], [3.823, 7.798, 23.67], [1.966, 2.666, 20.194], [9.068, 8.942, 24.095], [5.559, 7.954, 20.324], [9.028, 4.187, 18.703], [2.021, 7.93, 20.191], [7.282, 6.741, 19.931], [0.323, 2.551, 23.664], [2.072, 6.499, 24.037], [3.827, 4.023, 22.272], [2.073, 1.252, 24.038], [0.32, 1.304, 22.081], [7.376, 5.432, 18.418], [7.336, 1.632, 19.934], [7.319, 7.798, 23.672], [0.469, 8.124, 18.124], [2.194, 4.198, 18.85], [2.072, 10.386, 22.566], [5.499, 9.378, 18.914], [3.861, 6.767, 19.98], [0.799, 0.302, 18.172], [5.61, 2.678, 20.117], [3.786, 2.942, 18.498], [3.711, 1.341, 14.608], [3.83, 1.304, 22.083], [2.072, 8.941, 24.093], [3.849, 1.582, 19.966], [9.189, 2.709, 20.145], [7.32, 1.304, 22.084], [0.325, 4.024, 22.27], [5.57, 8.945, 24.1], [2.076, 5.138, 22.559], [9.073, 6.501, 24.039], [5.575, 3.698, 24.085], [9.207, 7.208, 16.055], [5.262, 9.237, 11.832], [2.204, 1.332, 13.199], [2.028, 4.221, 16.804], [5.172, 7.364, 13.863], [0.228, 10.697, 16.465], [5.316, 1.061, 14.111], [1.055, 10.228, 10.408], [1.164, 4.067, 14.657], [9.162, 10.046, 16.731], [0.515, 3.292, 16.242], [9.487, 4.29, 16.377], [1.263, 6.539, 15.717], [0.235, 2.859, 18.061], [7.409, 2.94, 18.378], [6.053, 3.406, 11.728], [0.581, 1.646, 15.583], [8.904, 5.639, 15.309], [3.821, 5.434, 18.505], [9.028, 5.408, 20.421], [6.215, 3.991, 14.984], [0.323, 7.805, 16.376], [3.535, 5.681, 15.134]]}, "run_times": ["melt and quench of 2 cells with the learned potential PET-MAD, 64 runs (167 atoms): 2,345 to 8,513 s each on 4 vCPUs (AMD EPYC, Intel Xeon).", "r²SCAN relaxation, 126 runs (167 atoms): 116 to 744 s each on 16 vCPUs (AMD EPYC, Intel Xeon).", "HSE06 single point, 4 runs (167 atoms): 436 to 985 s each on 16 vCPUs (AMD EPYC, Intel Xeon).", "r²SCAN relaxation (167 atoms): 988 s on 16 vCPUs (Intel Xeon)."]}